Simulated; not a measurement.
{"subject": "Segregation of C as an interstitial to the coincidence interface of tetragonal MoSi2(110) with N-terminated WC-type TaN(0001)", "series": ["Guests as interstitials at the coincidence interface of tetragonal MoSi2(110) with N-terminated WC-type TaN(0001), in which the guest changes", "C as an interstitial at the interfaces of MoSi2 (C11b), in which the other material or the faces that meet changes"], "method": "Plane-wave PAW r²SCAN, at a cutoff of 510 eV, with no spin–orbit coupling, zero-point energy or entropy. The periodic cell has 141 sites and one guest for every 0.71 nm² of the interface, 9.0 Å from its images. Its size is fixed, and its second interface, whose atoms are held, is 14.3 Å away across the MoSi2. The learned potential PET-MAD proposed forms at the interface from 66 starts. r²SCAN relaxed 6 of those forms, mostly the likeliest to be lowest. The perfect crystal, in a cell of 81 sites, was searched likewise. The potential also started the guest on the host's sites, with that atom pushed into a hole or onto the face, and in further holes. Forms that DFT found lower from those are included. Throughout, the perfect crystal included, the guest is an added atom. It may prefer another sort of site, which isn't compared here. A guest beside a vacancy wasn't tried, and a large one may lie lower there. Nor was it tried on the sites of the TaN or inside that, where it may lie lower. Relaxations ran to 0.015 eV/Å, looser than the program's default, on 6 k-points with a Gaussian smearing of 0.25 eV. Each energy is a single point on 33 k-points, at a smearing of 0.15 eV, with a search for lower electronic states, extrapolated to no smearing. In those the program solves a few k-points and interpolates to the rest, which isn't its default, and the search's trials take a coarser mesh. The other cells' meshes are about as dense. The other methods are such single points on r²SCAN's lowest structures, scaled to their own volume of MoSi2: PBEsol (480 eV, lengths × 0.9978) and RPBE (480 eV, lengths × 1.0101). Neighbours are an element's atoms up to 1.25 times as far as its nearest. A segregation energy is a form's energy less that of the guest's lowest form in the perfect crystal, so a negative one means that the interface binds it. The perfect crystal's two low forms were also relaxed in r²SCAN in a cell of 432 sites, where that method puts the other one lower. That changes its lowest energy by -0.12 eV in r²SCAN, -0.04 eV in PBEsol and -0.03 eV in RPBE, and the segregation energies count from there. Whether the guest would dissolve or precipitate isn't tested.", "known_errors": "In our tests on 6 cases at interfaces, twice the area moved the lowest segregation energy by 0.04 eV on average (8% of the mean size, and at most 0.11 eV), and the change in the work of separation by 0.07 eV on average (8% of the mean size, and at most 0.18 eV). Harder searches on other potentials found a form over 0.05 eV lower, in the bulk or at the interface, in none of 20 random cases, and on the faces in 4 of 20. None of those tests had a compound wire or SiO2. An added guest in a conducting compound has many forms. In MoSi2 and WSi2 a defect's energy can converge slowly with the cell's size. So a weak binding's sign may differ at a lower coverage. ", "lab_check": "Too few measurements could be compared to pass or fail our segregation energies at interfaces. Against the only one, a loosely measured enthalpy at Al's interface with Al₂O₃, r²SCAN bound the guest too weakly, by 57% of the measured size.", "clean_interface": {"method": "r²SCAN", "surface_cells_of_wire_and_partner": [4, 9], "angle_between_their_shortest_lattice_vectors_deg": 0.1, "wire_strain_percent": 0, "partner_principal_strains_percent": [2.8, 2.5], "wire_thickness_A": 14.3, "partner_thickness_A": 10.6, "wire_atoms_in_a_full_layer": 12, "wire_atoms_added_at_the_interface": 6, "wires_outer_layers": [{"atoms": 6, "spacing_from_the_partners_first_layer_A": 1.35}, {"atoms": 12, "spacing_from_the_partners_first_layer_A": 3.45}], "pairs_across_the_interface": {"Mo-N": {"shortest_A": 2.06, "within_2.7_A": {"pairs_per_nm2": 8.5, "mean_A": 2.26}}, "Mo-Ta": {"shortest_A": 2.85, "within_3.89_A": {"pairs_per_nm2": 7.1, "mean_A": 3.18}}, "Si-N": {"shortest_A": 1.71, "within_2.18_A": {"pairs_per_nm2": 9.9, "mean_A": 1.8}}, "Si-Ta": {"shortest_A": 2.56, "within_3.37_A": {"pairs_per_nm2": 7.1, "mean_A": 2.83}}}, "work_of_separation_J_m2": 3.42, "parted_face": "The faces keep the interface's own arrangement or number of atoms, so they aren't both perfect.", "work_of_adhesion_against_a_perfect_face_J_m2": 2.63, "work_of_parting_one_layer_within_the_wire_J_m2": 4.0, "found_by": "learned potentials' searches over translations and the number of the wire's formula units, with the lowest forms relaxed in r²SCAN. The orientation and termination were chosen, and the interface was kept sharp.", "antisites": "The clean interface already has Si near a site of the crystal's Mo (0.3 Å from the plane). Sites here are named by their atoms in the clean cell. So a guest or vacancy in such an atom's place is really on the other sublattice, and its binding includes that antisite's removal, while the other element in its place restores the crystal's order."}, "in_the_perfect_crystal": [{"form": "interstitial", "r²SCAN": {"nearest_site_of_the_clean_cell_A": 1.62, "guest_to_neighbours_A": {"Si": [1.84, 1.84, 1.95], "Mo": [2.03, 2.19]}, "guest_Voronoi_volume_A3": 8.4, "largest_move_of_the_host_A": 0.23, "guest_Bader_charge_e": -2.57}}, {"form": "interstitial", "r²SCAN": {"nearest_site_of_the_clean_cell_A": 1.29, "guest_to_neighbours_A": {"Si": [1.7, 1.7], "Mo": [2.23, 2.23, 2.3, 2.3]}, "guest_Voronoi_volume_A3": 8.8, "largest_move_of_the_host_A": 0.42, "guest_Bader_charge_e": -2.6, "above_the_lowest_eV": 0.05}}], "at_the_interface": [{"form": "interstitial, on the plane", "such_places_per_nm2": 1.41, "r²SCAN": {"nearest_site_of_the_clean_cell_A": 1.33, "guest_to_neighbours_A": {"N": [1.35]}, "guest_Voronoi_volume_A3": 11.5, "largest_move_of_the_host_A": 1.2, "guest_Bader_charge_e": -0.15, "segregation_energy_eV": -3.66}}, {"form": "interstitial, on the plane", "such_places_per_nm2": 1.41, "r²SCAN": {"nearest_site_of_the_clean_cell_A": 1.28, "guest_to_neighbours_A": {"N": [1.33]}, "guest_Voronoi_volume_A3": 10.9, "largest_move_of_the_host_A": 1.25, "guest_Bader_charge_e": -0.67, "segregation_energy_eV": -3.24}}, {"form": "interstitial, 0.9 Å from the plane", "such_places_per_nm2": 1.41, "r²SCAN": {"nearest_site_of_the_clean_cell_A": 1.68, "guest_to_neighbours_A": {"Si": [1.88, 1.99, 2.21], "Mo": [2.0, 2.13]}, "guest_Voronoi_volume_A3": 10.3, "largest_move_of_the_host_A": 0.53, "guest_Bader_charge_e": -2.0, "segregation_energy_eV": -3.1}}, {"form": "interstitial, 1.0 Å from the plane", "such_places_per_nm2": 1.41, "r²SCAN": {"nearest_site_of_the_clean_cell_A": 1.77, "guest_to_neighbours_A": {"Si": [1.9, 1.93, 2.0], "Mo": [2.03, 2.17]}, "guest_Voronoi_volume_A3": 10.0, "largest_move_of_the_host_A": 0.34, "guest_Bader_charge_e": -2.33, "segregation_energy_eV": -3.07}}, {"form": "interstitial, 1.1 Å from the plane", "such_places_per_nm2": 1.41, "r²SCAN": {"nearest_site_of_the_clean_cell_A": 0.9, "guest_to_neighbours_A": {"Si": [1.75, 1.84, 1.84], "Mo": [2.37, 2.51]}, "guest_Voronoi_volume_A3": 12.5, "largest_move_of_the_host_A": 0.98, "guest_Bader_charge_e": -2.58, "segregation_energy_eV": -2.85}}], "lowest_form": {"segregation_energy_eV": {"r²SCAN": -3.66, "PBEsol": -3.64, "RPBE": -3.41}, "agreement": "The methods agree on the sign. In r²SCAN, PBEsol and RPBE the interface binds the guest. They span 0.25 eV, or 7% of the largest."}, "cohesion": {"method": "The cell is parted between its two materials by 13 Å of vacuum, with a dipole correction, and relaxed. The change in the work of separation is the guest's energy on the faces less that in its lowest form at the interface (Rice and Wang's measure), so a positive one strengthens it and a negative one embrittles it. This is ideal brittle parting, with no plasticity, and it matters only as far as the guest gathers there. r²SCAN relaxed 10 of the potential's forms on the faces. The two materials stay joined at the cell's second interface.", "lab_check": "This sort missed its lab check, of the sign of a guest's effect on adhesion. With the guest in the lowest form that counted on either face, r²SCAN (in some cases r²SCAN+rVV10) had the right sign in 12 of 13 cases where it lowers a measured adhesion, and in 6 of 11 where it raises one (3 of 11 before we found values on oxides' faces unsound, and stopped counting them). With the guest kept on the wire's face those were 9 of 13 and 9 of 11. Most of the measurements are loose, and a bare face can be far more reactive than a real one.", "doubts": ["Some of these results are doubtful; see the notes after them."], "with_the_guest_on_the_face_of_the_wire": {"form": "added, in the outermost plane of the face of MoSi2", "r²SCAN": {"guest_to_neighbours_A": {"Si": [1.82], "Mo": [1.94, 2.18, 2.19]}, "largest_move_of_the_host_A": 1.06, "guest_Bader_charge_e": -1.68, "change_in_work_function_eV": -0.2, "segregation_energy_eV": -4.82}, "change_in_work_of_separation_eV_per_guest": {"r²SCAN": -1.15, "PBEsol": -0.92, "RPBE": -1.14}, "at_this_coverage": {"r²SCAN": {"J_m2": -0.26, "percent_of_the_clean_work": -7.6}}, "agreement": "The methods agree on the sign. In r²SCAN, PBEsol and RPBE it lowers the work of separation of the interface. They span 0.23 eV, or 20% of the largest."}, "with_the_guest_on_the_face_of_the_other_material": {"form": "added, 0.5 Å beyond the outermost plane of the face of TaN", "r²SCAN": {"guest_to_neighbours_A": {"N": [1.39, 1.39, 1.39]}, "largest_move_of_the_host_A": 0.45, "guest_Bader_charge_e": 1.21, "change_in_work_function_eV": -0.09, "segregation_energy_eV": -2.94}, "change_in_work_of_separation_eV_per_guest": {"r²SCAN": 0.73, "PBEsol": 0.78, "RPBE": 0.8}, "at_this_coverage": {"r²SCAN": {"J_m2": 0.17, "percent_of_the_clean_work": 4.8}}, "agreement": "The methods agree on the sign. In r²SCAN, PBEsol and RPBE it raises the work of this parting, which isn't the easiest. They span 0.07 eV, or 9% of the largest."}, "notes_on_the_results": {"doubts": ["Relaxed again without the guest, the host of the form on the MoSi2 ends in another form, 0.27 eV below the clean parted cell in r²SCAN. The guest's energies there count from that host. If it takes that form only once the guest has gone, they're too high by as much.", "In r²SCAN, on the faces, the cell without the guest is magnetic, which may be an artefact.", "So its faces are metastable, and the value of a guest that disturbs them is unsure by up to about 0.9 eV."]}}, "structure": {"about": "The lowest form at the interface, relaxed in r²SCAN, in Å, from the guest outwards. The interface is normal to z.", "cell": [[9.035, 0.0, 0.0], [4.496, 7.837, 0.0], [0.503, -0.389, 24.841]], "atoms": "C 0.00 0.00 0.00; N 0.06 0.13 1.34; Mo 1.91 -0.48 -0.20; Mo -0.68 -0.54 -1.93; Si -2.00 -1.25 0.14; Si 1.49 0.85 -2.20; Si 2.09 2.17 -0.20; Si -0.77 2.07 -2.11; N -1.41 -2.41 1.34; N -2.84 -0.03 1.26; Ta -1.35 -0.77 2.69; Ta 0.09 1.88 2.58; Ta 1.68 -0.82 2.64; Si 1.62 -2.02 -2.08; N 1.67 -2.61 1.25; N 1.64 2.66 1.39; N -1.50 2.80 1.33; N 3.17 0.04 1.43; Si -2.95 0.71 -2.03; Si -0.67 -3.18 -2.06; Si -2.85 -1.86 -2.21; N 0.17 0.11 4.05; Ta 0.11 -3.33 2.56; Ta -2.86 1.79 2.60; Mo 1.48 3.42 -2.21; Si 0.39 0.05 -4.36; Mo 4.38 1.00 0.08; Mo 3.89 -0.67 -2.16; Ta 3.20 1.86 2.63; Si -4.16 -2.33 -0.32; Si 3.75 2.15 -2.05; Mo -1.85 1.35 -4.35; Si -1.82 -1.22 -4.41; N -1.35 -2.52 4.08; N -2.87 0.09 4.08; Mo 0.41 -2.54 -4.33; N 1.65 -2.52 4.06; N -1.37 2.71 4.07; Si 0.39 2.69 -4.37; N 1.65 2.69 4.06; Ta -4.35 -0.81 2.63; Ta -2.85 -3.41 2.60; N 3.17 0.10 4.08; N -4.36 -2.53 1.37; Si 2.69 -1.24 -4.33; Mo 2.66 1.37 -4.35; N 4.78 2.75 1.28; Ta -1.34 -0.77 5.49; Ta 1.66 -0.77 5.48; Ta 0.15 1.84 5.48; Si -4.11 0.07 -4.33; Si -1.84 -3.85 -4.35; Si -1.89 3.96 -4.38; Ta 0.16 -3.39 5.48; Ta -2.86 1.84 5.47; N -4.34 -2.52 4.07; Mo -4.10 -2.54 -4.39; Si -5.27 -3.26 -2.18; Ta 3.16 1.84 5.50; Mo -0.72 -0.59 -6.63; N 4.67 2.71 4.07; Si 1.54 0.72 -6.62; N 0.17 0.11 6.89; Si -0.75 2.01 -6.63; Si 1.53 -1.90 -6.61; Ta -4.36 -0.77 5.48; Ta -2.84 -3.39 5.49; Si 4.92 2.66 -4.35; Mo 6.03 3.29 -2.13; Si 6.23 3.60 0.38; Ta -5.86 -3.38 2.63; Si -2.98 0.72 -6.62; Si -0.70 -3.20 -6.62; N -2.86 0.10 6.87; N -1.34 -2.51 6.90; N 1.67 -2.51 6.88; Si -2.99 -1.91 -6.63; N -1.35 2.73 6.88; Mo 1.52 3.32 -6.62; N 3.17 0.10 6.88; N 1.65 2.71 6.92; Mo 3.79 -0.59 -6.62; Si 3.77 2.01 -6.63; Ta -1.34 -0.74 8.31; N -4.35 -2.51 6.88; Ta 1.69 -0.78 8.34; Ta 0.14 1.84 8.35; Ta -5.86 -3.39 5.48; N 4.67 2.72 6.90; Si 0.38 0.05 -8.91; Ta -2.83 1.84 8.31; Si -5.22 -3.20 -6.63; Ta 0.17 -3.38 8.39; Si -1.85 -1.23 -8.90; Ta 3.17 1.85 8.41; Mo -1.87 1.36 -8.90; Mo 0.41 -2.56 -8.87; Si 0.39 2.67 -8.87; Si 2.68 -1.24 -8.88; Mo 2.65 1.37 -8.88; Ta -4.38 -0.78 8.33; Ta -2.84 -3.38 8.40; Mo 6.04 3.33 -6.62; N 0.12 0.09 9.66; Si -4.13 0.05 -8.89; N -1.34 -2.35 9.55; Si -1.89 3.96 -8.91; N 1.66 -2.52 9.53; N -2.85 0.10 9.61; N 3.17 0.09 9.54; Si 2.62 3.96 -8.87; N 1.55 2.66 9.62; Mo -4.11 -2.56 -8.88; N -1.38 2.69 9.66; Si 4.93 2.67 -8.90; Ta -5.85 -3.35 8.33; N -4.36 -2.50 9.53; N 4.81 2.63 9.55; Mo -0.74 -0.60 -11.18; Si 1.52 0.71 -11.15; Mo -1.38 0.96 11.20; Si 0.86 -0.31 11.31; Si 1.50 -1.92 -11.10; Si -0.77 1.99 -11.21; Si -1.40 -1.82 11.26; Si -0.70 -3.20 -11.05; Si 0.98 2.32 11.32; Si -2.97 0.72 -11.27; Mo 1.49 3.30 -11.10; Si -3.02 -1.89 -11.15; Mo 3.79 -0.60 -11.10; Si -3.56 -0.31 11.25; Mo 0.94 -2.93 11.48; Si -1.36 3.53 11.31; Si 3.78 1.97 -11.15; Mo 3.14 0.89 11.52; Si 3.13 -1.67 11.67; Mo -3.68 -2.92 11.52; Si 5.24 2.32 11.26; Si 3.19 3.60 11.76; Si -5.24 -3.22 -11.15; Mo 6.03 3.31 -11.18"}, "run_times": ["relaxations with the learned potential PET-MAD, which propose the guest's sites, 4 runs (81 to 141 atoms): 134 to 423 s each on 16 vCPUs (AMD EPYC, Intel Xeon).", "r²SCAN relaxation, 38 runs (81 to 142 atoms): 51 to 2,840 s each on 8 vCPUs (AMD EPYC, AMD EPYC 9755, Intel Xeon).", "r²SCAN single point, with a search for lower electronic states, in the DFT code, 5 runs (81 to 82 atoms): 231 to 462 s each on 8 vCPUs (AMD EPYC).", "PBEsol stresses of the perfect crystal, for its lattice, in the DFT code (3 atoms): 20 s on 16 vCPUs (AMD EPYC).", "PBEsol single point, with a search for lower electronic states, in the DFT code, 4 runs (81 to 82 atoms): 141 to 208 s each on 8 vCPUs (AMD EPYC, Intel Xeon).", "RPBE stresses of the perfect crystal, for its lattice, in the DFT code (3 atoms): 19 s on 16 vCPUs (AMD EPYC).", "RPBE single point, with a search for lower electronic states, in the DFT code, 4 runs (81 to 82 atoms): 186 to 212 s each on 8 vCPUs (AMD EPYC, Intel Xeon).", "r²SCAN single point, with a search for lower electronic states, in the DFT code, 2 runs (141 atoms): 48 to 127 s each on one H200.", "r²SCAN single point, with a search for lower electronic states, in the DFT code, 5 runs (142 atoms): 640 to 1,748 s each on 16 vCPUs (AMD EPYC, Intel Xeon).", "PBEsol single point, with a search for lower electronic states, in the DFT code, 2 runs (142 atoms): 348 to 544 s each on 16 vCPUs (AMD EPYC, Intel Xeon).", "PBEsol single point, with a search for lower electronic states, in the DFT code, 2 runs (141 atoms): 24 to 34 s each on one H200.", "RPBE single point, with a search for lower electronic states, in the DFT code, 2 runs (142 atoms): 835 to 1,048 s each on 16 vCPUs (Intel Xeon).", "RPBE single point, with a search for lower electronic states, in the DFT code, 2 runs (141 atoms): 24 to 45 s each on one H200.", "r²SCAN single point, with a search for lower electronic states, in the DFT code, 6 runs (141 to 433 atoms): 51 to 199 s each on one H100.", "r²SCAN single point, with a search for lower electronic states, in the DFT code (142 atoms): 1,340 s on 32 vCPUs (AMD EPYC 9755).", "PBEsol single point, with a search for lower electronic states, in the DFT code, 6 runs (141 to 433 atoms): 25 to 42 s each on one H100.", "RPBE single point, with a search for lower electronic states, in the DFT code, 6 runs (141 to 433 atoms): 22 to 55 s each on one H100.", "rev-vdW-DF2 stresses of the perfect crystal, for its lattice, in the DFT code (3 atoms): 36 s on 16 vCPUs (Intel Xeon).", "rev-vdW-DF2 single point, with a search for lower electronic states, in the DFT code, 2 runs (81 to 82 atoms): 119 to 213 s each on 8 vCPUs (AMD EPYC, Intel Xeon).", "r²SCAN relaxation, 2 runs (433 atoms): 17 to 21 s each on one H100.", "rev-vdW-DF2 single point, with a search for lower electronic states, in the DFT code, 3 runs (432 to 433 atoms): 28 to 34 s each on one H100."]}